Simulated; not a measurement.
{"series": "Gases through monolayer 1H-WSe₂ with no defect", "what_changes": "the gas", "about": "These values are gathered from the members' own records, and the series may have further members that aren't given here. A pair of members is compared in the methods that have both. The methods disagree on it if two put it in opposite orders, each by more than any stated margin, and it's otherwise too close to tell if one is within that margin. Signs are counted likewise. A percentage is null where the mean size is within the margin. Agreement between methods doesn't show that they're right.", "quantities": [{"quantity": "the highest saddle on the lowest way through that was found, over the free gas and the empty sheet (negative where it's no barrier to a molecule that comes from the gas), in eV", "methods_and_checks": ["Plane-wave PAW DFT in VASP 6.6.1, on a neutral, free-standing sheet. r²SCAN+rVV10 (in TaS₂ and NbS₂, rev-vdW-DF2) relaxed the minima and paths, which the learned potential PET-MAD-S 1.6 proposed, and the other functionals are single points at its structures. Energies are static, with no zero-point terms. This kind missed four of its five marks against measurements, in r²SCAN+rVV10, one of them only for want of two rates. The barriers out of bilayer silica's cage for Ar, Kr and Xe are 1% under, 11% over and 22% over those that we infer from release temperatures on Ru (Zhong et al., Adv. Funct. Mater. 29, 1806583), so their rise from Ar to Xe is 57% too steep. Ten wells on graphene are 19% deeper in all than values scaled from graphite's, and neon's twice as deep. Three wells' heights are within 4%. Of twelve measured limits on rates through perfect sheets, ten are met, and for two we have no rate. We found no measured barrier for a known vacancy, boundary or hole, so those are unchecked. The search can miss a lower path or minimum. Eight random cases were searched again, harder and from another seed: seven gave the same within 2 meV, and one a top 16% higher. In cells 1.8 times as large, three cases on graphene and h-BN had tops and wells within 7%. The other functionals are at the main one's lattice constant, so part of their spread is strain. In graphene and h-BN, RPBE gains about 0.8 eV for each Å by which the sheet's bonds lengthen in all, which can be most of a low barrier, and rev-vdW-DF2 a third of that. On the chalcogenides that turns the relaxations' noise into up to 0.01 eV, or all of helium's well. "], "members": [{"member": "H₂", "note": "There is no barrier to give, as no path gave a reliable top. On the quicker settings the roughly relaxed images of one rise to about +4.63 eV from the free gas, though they may have skipped a higher point, or lie over a lower way."}, {"member": "He", "r²SCAN+rVV10": 5.06, "HSE06+D3(BJ)": 5.08, "rev-vdW-DF2": 4.93, "RPBE+D3(0)": 5.1}, {"member": "Ne", "r²SCAN+rVV10": 7.58, "HSE06+D3(BJ)": 7.95, "rev-vdW-DF2": 7.48, "RPBE+D3(0)": 7.96}, {"member": "Ar", "note": "In r²SCAN+rVV10 the cell's moment at the top isn't that of the empty sheet and the free gas, so the top and any rate assume that the spin changes freely on the way.", "r²SCAN+rVV10": 10.09, "HSE06+D3(BJ)": 9.84, "rev-vdW-DF2": 9.86, "RPBE+D3(0)": 10.4}], "agreement": {"margin": 0.05, "all methods": {"on_each_member's_sign": {"agree": 3, "disagree": 0}, "on_each_pair's_order": {"agree": 3, "disagree": 0}}, "HSE06+D3(BJ) against r²SCAN+rVV10": {"on_each_member's_sign": {"agree": 3, "disagree": 0}, "on_each_pair's_order": {"agree": 3, "disagree": 0}, "mean_difference": 0.0467, "mean_absolute_difference_as_percent_of_the_mean_size": 2.8, "mean_absolute_difference_in_changes_between_members_as_percent_of_their_mean_size": 12.3}, "rev-vdW-DF2 against r²SCAN+rVV10": {"on_each_member's_sign": {"agree": 3, "disagree": 0}, "on_each_pair's_order": {"agree": 3, "disagree": 0}, "mean_difference": -0.153, "mean_absolute_difference_as_percent_of_the_mean_size": 2.0, "mean_absolute_difference_in_changes_between_members_as_percent_of_their_mean_size": 2.6}, "RPBE+D3(0) against r²SCAN+rVV10": {"on_each_member's_sign": {"agree": 3, "disagree": 0}, "on_each_pair's_order": {"agree": 3, "disagree": 0}, "mean_difference": 0.243, "mean_absolute_difference_as_percent_of_the_mean_size": 3.2, "mean_absolute_difference_in_changes_between_members_as_percent_of_their_mean_size": 6.8}}}, {"quantity": "the lowest unbonded minimum that was found at the opening before any hump of the way through, from above, over the free gas and the empty sheet (negative where it binds), in eV", "methods_and_checks": ["Plane-wave PAW DFT in VASP 6.6.1, on a neutral, free-standing sheet. r²SCAN+rVV10 (in TaS₂ and NbS₂, rev-vdW-DF2) relaxed the minima and paths, which the learned potential PET-MAD-S 1.6 proposed, and the other functionals are single points at its structures. Energies are static, with no zero-point terms. This kind missed four of its five marks against measurements, in r²SCAN+rVV10, one of them only for want of two rates. The barriers out of bilayer silica's cage for Ar, Kr and Xe are 1% under, 11% over and 22% over those that we infer from release temperatures on Ru (Zhong et al., Adv. Funct. Mater. 29, 1806583), so their rise from Ar to Xe is 57% too steep. Ten wells on graphene are 19% deeper in all than values scaled from graphite's, and neon's twice as deep. Three wells' heights are within 4%. Of twelve measured limits on rates through perfect sheets, ten are met, and for two we have no rate. We found no measured barrier for a known vacancy, boundary or hole, so those are unchecked. The search can miss a lower path or minimum. Eight random cases were searched again, harder and from another seed: seven gave the same within 2 meV, and one a top 16% higher. In cells 1.8 times as large, three cases on graphene and h-BN had tops and wells within 7%. The other functionals are at the main one's lattice constant, so part of their spread is strain. In graphene and h-BN, RPBE gains about 0.8 eV for each Å by which the sheet's bonds lengthen in all, which can be most of a low barrier, and rev-vdW-DF2 a third of that. On the chalcogenides that turns the relaxations' noise into up to 0.01 eV, or all of helium's well. "], "members": [{"member": "H₂", "r²SCAN+rVV10": -0.034, "HSE06+D3(BJ)": -0.051, "rev-vdW-DF2": -0.063, "RPBE+D3(0)": -0.083}, {"member": "He", "r²SCAN+rVV10": -0.011, "HSE06+D3(BJ)": -0.012, "rev-vdW-DF2": -0.028, "RPBE+D3(0)": -0.039}, {"member": "Ne", "r²SCAN+rVV10": -0.053, "HSE06+D3(BJ)": -0.032, "rev-vdW-DF2": -0.049, "RPBE+D3(0)": -0.06}, {"member": "Ar", "r²SCAN+rVV10": -0.096, "HSE06+D3(BJ)": -0.123, "rev-vdW-DF2": -0.108, "RPBE+D3(0)": -0.127}], "agreement": {"margin": 0.02, "all methods": {"on_each_member's_sign": {"agree": 3, "disagree": 0, "too_close_to_tell": 1}, "on_each_pair's_order": {"agree": 4, "disagree": 0, "too_close_to_tell": 2}}, "HSE06+D3(BJ) against r²SCAN+rVV10": {"on_each_member's_sign": {"agree": 3, "disagree": 0, "too_close_to_tell": 1}, "on_each_pair's_order": {"agree": 4, "disagree": 0, "too_close_to_tell": 2}, "mean_difference": -0.006, "mean_absolute_difference_as_percent_of_the_mean_size": 34.0, "mean_absolute_difference_in_changes_between_members_as_percent_of_their_mean_size": 58.4}, "rev-vdW-DF2 against r²SCAN+rVV10": {"on_each_member's_sign": {"agree": 3, "disagree": 0, "too_close_to_tell": 1}, "on_each_pair's_order": {"agree": 5, "disagree": 0, "too_close_to_tell": 1}, "mean_difference": -0.0135, "mean_absolute_difference_as_percent_of_the_mean_size": 32.0, "mean_absolute_difference_in_changes_between_members_as_percent_of_their_mean_size": 38.0}, "RPBE+D3(0) against r²SCAN+rVV10": {"on_each_member's_sign": {"agree": 3, "disagree": 0, "too_close_to_tell": 1}, "on_each_pair's_order": {"agree": 5, "disagree": 0, "too_close_to_tell": 1}, "mean_difference": -0.0288, "mean_absolute_difference_as_percent_of_the_mean_size": 59.3, "mean_absolute_difference_in_changes_between_members_as_percent_of_their_mean_size": 47.1}}}]}